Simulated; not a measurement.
{"formula": "KRuH2Cl8", "space_group": "P-1", "property": "magnetic ground state among collinear orders", "method": {"name": "r²SCAN+rVV10", "program": "dft", "known_error": "On insulators without a U in our tests, it told rightly whether a magnet has a net moment or is an antiferromagnet in 124 of 135, missed measured ordered moments by 0.4 μB on average, and gave an order to 9 of 22 that really have none. Its competing phases and elements may have used any of our builds. Put on one zero, their energies agreed within 0.13 meV per atom in nine of ten, but about one magnetic run in fifty ended in another state."}, "notes": ["The moments are spins alone, and a site's is that within a sphere whose radius is about 0.4 of its atom's shortest bond. That holds only a third to three quarters of a 4d or 5d ion's spin.", "A label such as Cl2 counts that element's sites, in the structure's order.", "Without a U, the gap in r²SCAN+rVV10 of a compound with moments on an open d shell can be several times too narrow."], "caution": "Some of these results are doubtful; see the notes after them.", "structure": {"cell": {"a": 6.037, "b": 7.418, "c": 6.217, "alpha": 85.5, "beta": 98.32, "gamma": 102.09}, "sites": [["K", "1a", 0, 0, 0], ["Ru", "1e", 0.5, 0.5, 0], ["H", "2i", 0.3712, 0.8028, 0.5934], ["Cl", "2i", 0.2042, 0.8936, 0.5502], ["Cl", "2i", 0.1452, 0.438, 0.8028], ["Cl", "2i", 0.4303, 0.7706, 0.1082], ["Cl", "2i", 0.3515, 0.3396, 0.301]], "relaxed_in": "r²SCAN+rVV10", "starting_structure": "a calculated one from the Alexandria database"}, "values": {"magnetic_order": "antiferromagnetic", "kind_of_order_is_decided_in_this_method": true, "net_moment_μB_per_formula_unit": 0.0, "site_moments_μB": {"Ru": [1.74, -1.74], "Cl2": [0.13, -0.13], "Cl3": [0.09, -0.09], "Cl4": [0.05, -0.05]}, "list_of_orders": [{"order": "the ground state's order (spins opposed in all of the Ru–Ru pairs at 6.12 Å, all at 6.29 Å and all at 7.26 Å)", "energy_meV_per_magnetic_atom": -14.3}, {"order": "spins opposed in all of the Ru–Ru pairs at 6.12 Å, all at 6.29 Å and none at 7.26 Å", "energy_meV_per_magnetic_atom": -12.9}, {"order": "spins opposed in all of the Ru–Ru pairs at 6.12 Å, none at 6.29 Å and all at 7.26 Å", "energy_meV_per_magnetic_atom": -10.8}, {"order": "spins opposed in all of the Ru–Ru pairs at 6.12 Å, none at 6.29 Å and none at 7.26 Å", "energy_meV_per_magnetic_atom": -9.4}, {"order": "parallel spins", "energy_meV_per_magnetic_atom": 0}]}, "ground_state": {"method": "r²SCAN+rVV10", "program": "dft", "energy_above_hull_meV_per_atom": 6}, "notes_on_the_results": {"notes": ["By their coarse meshes of k-points, the list's energies can be several meV off.", "The crystal's relaxation moved far from the starting structure.", "The crystal's strongest bonds, judged by their lengths, formed layers before its relaxation, and now form a three-dimensional network.", "Spins are opposed in all of the Ru–Ru pairs at 6.04 Å and in all at 6.22 Å. The spins form alternating (−1 1 1) layers, 4.2 Å apart. With its spins parallel, the net moment is 3.00 μB per formula unit, which counts the spin outside the spheres too.", "This is the lowest state found from 13 collinear starts. The list's distances and energies, per Ru, are from rougher runs with fewer k-points, on the structure relaxed from parallel spins. With the two compared states relaxed and with the full k-points, this state lies 15.5 meV per Ru below parallel spins. The list leaves out further states, from −5.1 up.", "The ground state leaves out spin–orbit coupling, which is strong on Ru, and can change or remove the moments, and with them the order and any gap."]}}